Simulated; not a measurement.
{"formula": "Ti3SiN4", "space_group": "Pm-3m", "property": "Raman spectrum", "method": {"name": "harmonic modes at Γ, from force constants by displacements in r²SCAN", "program": "The DFT code, with our own scripts for the modes and their symmetries", "known_error": "In our tests on 8 metals, half of 23 measured Raman lines were met within 2.1%, but three were 13 to 15% off; none of those crystals had an imaginary mode at Γ."}, "notes": ["The magnetic order has less symmetry than the atoms, and the modes are averaged over its domains, so any splitting that it causes is left out.", "Scattering by magnons is left out.", "The k-points can move a metal's low modes far: in our tests a denser mesh raised one by half in one metal, and made a large imaginary one real in another."], "caution": "Some of these results are doubtful; see the notes after them.", "structure": {"cell": {"a": 4.228}, "sites": [["Ti", "3c", 0, 0.5, 0.5], ["Si", "1a", 0, 0, 0], ["N", "1b", 0.5, 0.5, 0.5], ["N", "3d", 0.5, 0, 0]], "relaxed_in": "r²SCAN", "starting_structure": "an ordered model of a disordered alloy, made by putting other elements into a structure from the Materials Project or the Crystallography Open Database and relaxing it with the learned potential PET-OMat"}, "values": {"lines_allowed_by_symmetry": 0, "strongest_line_cm-1": null, "strongest_line_percent_of_area": null, "strongest_line_efficiency_1e-9_per_cm_per_sr": null, "total_efficiency_1e-9_per_cm_per_sr": null, "lines": [], "optical_modes_by_where_symmetry_allows_them": {"infrared": "5T1u", "neither Raman nor infrared": "2T2u"}}, "ground_state": {"method": "r²SCAN", "program": "dft", "energy_above_hull_meV_per_atom": 467, "magnetic_order": "antiferromagnetic", "kind_of_order_is_decided_in_this_method": false}, "notes_on_the_results": {"notes": ["There is no first-order Raman line. Weaker scattering by pairs of phonons isn't calculated.", "No strongest line or area counts as a value, since the structure is unstable as calculated.", "An imaginary frequency means that in r²SCAN the crystal would distort along that vibration. Moving the atoms along the vibration at 348i cm⁻¹ would lower the space group to P4mm, R3m or Amm2, or further, depending on how its components are combined.", "An imaginary mode, T1u at 348i cm⁻¹, isn't Raman-active, and so isn't among the lines.", "Its harmonic spectrum, by frozen waves, has a mode of 435i cm⁻¹ at M, so the crystal may distort at 0 K, and all of this is for the undistorted structure. r²SCAN can invent an imaginary mode in a magnetic metal: in our test it gave a stable ferromagnet (hcp Co) a large one, in two programs. But 13% of the modes in its spectrum are imaginary, against 1% in that test.", "The remaining notes are on the crystal's structure and ground state.", "The magnetic order is undecided, since the lowest states are too close to rank with confidence. Only some starts reach its moments, and DFT often gives such a metal moments that the real one lacks, so this one's may not be real."]}, "run_times": {"this_property": ["r²SCAN finite-difference Γ-point phonons with their ground state (16 atoms, 9×9×9 k-mesh, spin-polarised): 11 min on 16 vCPUs (AMD EPYC)."]}}